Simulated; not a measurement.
{"step": "Ga–H + H on an anion → bare Ga + H₂, in a cell of charge +1", "site": "a dangling bond on Ga, backed by three N", "place": "0.7 Å into the GaN from interface 1, the Ga face, (0001), of GaN under HfO₂", "stack": "HfO₂ on GaN(0001)", "series": ["the step X–H + H on an anion → bare X + H₂, in a cell of charge +1 (X is the site's own atom), at the dangling bonds in a stack of HfO₂ on GaN(0001)"], "model": "The clean cell has 263 atoms and is 11.5 × 11.5 Å in the plane. It repeats 13 Å of GaN and 10 Å of amorphous HfO₂, with no vacuum. The cell is a periodic stack of 13 Å of GaN(0001), at its own r²SCAN lattice in the plane, and 10 Å of amorphous HfO₂, of about 9.7 g/cm³. The channel's two faces have 14 Ga–O, 12 N–Hf, 3 N–H and 1 Ga–H bonds. The film has just enough oxygen to close every shell. The learned potentials NEP89 and PET-MAD melted the film and cooled it over about 110 ps, with restraints that kept the faces' chosen bonds, the layers and a small dipole, and kept it from crystallising. It was chosen from several such quenches for a clean gap and a weak field in the channel, in r²SCAN. r²SCAN made and undid 12 defects in it, to let it settle, and relaxed its atoms and its period. A real interface has many local structures, and this is only one model.", "method": "Plane-wave PAW DFT in our DFT code, with waves that fade out about a cutoff of 510 eV and end at 561, the one k-point (¼, ¼, ¼) and 0.01 eV of Gaussian smearing. A model of springs sketched routes for this step, with its possible partners and the sides from which they meet. A learned potential followed those, and proposed 4 routes. The meta-GGA r²SCAN took a single point at each one's top, and relaxed the ends of the lowest 1, with all atoms free in a fixed lattice. It ran a climbing-image nudged elastic band of five inner images on 1 of them. The screened hybrid HSE06 then relaxed that route's ends and band again. The values in the double range-separated hybrid HISS are single points on HSE06's structures. A charge's periodic images are removed by this study's own solution of Komsa and Pasquarello's model for layered dielectrics. A band edge is the bulk's in the same functional, lined up by the potential in its layer. Every functional's start, top and end were solved with a search for lower electronic states. This is one step at one site of one model, and another mechanism can be lower. The energies have no vibrations, tunnelling or temperature.", "known_errors": "Against 10 measured activation energies of H₂'s reaction with dangling bonds and of the H's loss, with zero-point terms, HSE06 was 0.35 eV off on average (16% of their size). That missed our marks, but beat predicting no change between like cases. The others' mean misses were: HISS 0.36 eV (17%), r²SCAN 0.39 eV (18%). At the Si and Ge of a channel, its barriers counted from H₂ in the gas were on average 0.33 eV too low (21%), and its energies to free an H atom 0.48 eV too high (18%). Some of the measured barriers count from H₂ dissolved in the oxide, which could move that first error by 0.1 eV (6%) either way. Those are all in Si, SiGe, SiC or SiO₂, and no other material's, passivant's or step's energy was checked. This stack's HSE06 barrier for holes from GaN into amorphous HfO₂, at its (0001) face, is 0.45 eV (75%) over the median of 5 laboratories' measurements, which span 1.1 eV. This stack's HSE06 barrier for holes from GaN into amorphous HfO₂, at its (000-1) face, is 0.71 eV (51%) under one laboratory's measurement. In 162 cases drawn at random, a wider search from another seed found a top over 0.1 eV lower in r²SCAN for 11, by up to 1.05 eV (65% of its barrier). In 124 cases, VASP's r²SCAN barrier on the same structures differed by 0.01 eV on average (0.9%). A site alone was relaxed once from the clean stack's structure, with no search for lower forms. ", "conventions": "The reaction energy is the end's less the start's. Each is this route's own local minimum, with the reactants or the products side by side, and their lowest form can lie well under it. Atoms keep their numbers in the clean stack, but for added ones and the site's own H, which follow those, and z runs across the layers. Each near atom is given in one periodic image, so a bond may cross the cell's edge. An IAO charge is an atom's charge in our DFT code's intrinsic atomic orbitals. This thin cell's gap is wider than the bulk's, so it can hold a carrier on atoms that it would leave in a thick layer.", "bonds_in_HSE06": {"broken": ["Ga150–H264", "O259–H265"], "formed": ["H264–H265"]}, "barrier_eV": {"HSE06": 0.81, "HISS": 0.94, "r²SCAN": 0.7}, "reverse_barrier_eV": {"HSE06": 0.38, "HISS": 0.5, "r²SCAN": 0.31}, "reaction_energy_eV": {"HSE06": 0.43, "HISS": 0.44, "r²SCAN": 0.38}, "eV over the neutral dangling bond alone, H₂ in the gas and a hole at the valence edge of GaN": {"start": {"HSE06": -3.38, "HISS": -3.9, "r²SCAN": -2.74}, "top": {"HSE06": -2.56, "HISS": -2.96, "r²SCAN": -2.04}, "end": {"HSE06": -2.95, "HISS": -3.46, "r²SCAN": -2.35}}, "agreement_of_the_functionals": {"spread_of_the_barrier": "0.24 eV, or 30% of HSE06's barrier", "all_give_the_reaction_energy_one_sign": true}, "paths": {"HSE06": {"distance_along_it_angstrom": [0.0, 0.48, 0.93, 1.39, 1.81, 2.2, 2.58], "uncorrected_energy_eV": [0.0, 0.1, 0.79, 0.58, 0.45, 0.4, 0.39], "lengths_angstrom": {"Ga150–H264": [1.57, 1.58, 1.83, 2.04, 2.17, 2.22, 2.23], "O259–H265": [0.97, 1.0, 1.45, 1.93, 2.28, 2.53, 2.79], "H264–H265": [1.74, 1.41, 0.89, 0.77, 0.76, 0.76, 0.76]}}, "r²SCAN": {"distance_along_it_angstrom": [0.0, 0.47, 0.92, 1.33, 1.75, 2.14, 2.51], "uncorrected_energy_eV": [0.0, 0.09, 0.67, 0.52, 0.4, 0.36, 0.35], "lengths_angstrom": {"Ga150–H264": [1.57, 1.58, 1.82, 2.0, 2.15, 2.23, 2.24], "O259–H265": [0.98, 1.01, 1.47, 1.89, 2.27, 2.5, 2.73], "H264–H265": [1.73, 1.39, 0.88, 0.77, 0.76, 0.76, 0.76]}}}, "hydrogen's_vibrations_in_r²SCAN": {"moving_atoms_with_all_others_held": ["H264", "H265"], "harmonic_modes_per_cm": {"start": [623, 658, 731, 879, 1885, 3368], "top": ["124i", 488, 818, 1101, 1193, 2258], "end": [218, 242, 343, 476, 732, 4143]}, "zero_point_energy_to_add_eV": {"barrier": {"H": -0.142, "D": -0.1}, "reverse_barrier": {"H": -0.018, "D": -0.013}, "reaction_energy": {"H": -0.123, "D": -0.087}}}, "rates": {"about": "Estimates as (kT/h) exp(−barrier/kT), with any zero-point term above, and with no entropy or tunnelling. They are for atoms that already lie as at that end, so the supply of a reactant isn't in them. A barrier under 0.15 eV has none, nor has a path with no top between its ends, or an end that is held or that lies over a dip. The isotope ratio is from the harmonic partition functions of the modes above. An error of 0.1 eV is a factor of 18 at 125 °C, and of 6 at 400 °C.", "forward at 125 °C": {"log10_per_second": {"HSE06": 4.5, "HISS": 2.8, "r²SCAN": 5.9}, "spread_in_decades": 3.1, "rate_over_that_with_D_for_every_moving_H": 3.6}, "forward at 400 °C": {"log10_per_second": {"HSE06": 8.1, "HISS": 7.2, "r²SCAN": 9.0}, "spread_in_decades": 1.8, "rate_over_that_with_D_for_every_moving_H": 2.3}, "reverse at 125 °C": {"log10_per_second": {"HSE06": 8.3, "HISS": 6.8, "r²SCAN": 9.2}, "spread_in_decades": 2.4, "rate_over_that_with_D_for_every_moving_H": 2.2}, "reverse at 400 °C": {"log10_per_second": {"HSE06": 10.4, "HISS": 9.5, "r²SCAN": 11.0}, "spread_in_decades": 1.5, "rate_over_that_with_D_for_every_moving_H": 2.0}}, "electrons_in_HSE06": {"gap of GaN, eV": 3.21, "start": {"iao_charges": {"H264": -0.18, "H265": 0.39, "Ga150": 0.69, "O259": -0.72}}, "top": {"iao_charges": {"H264": -0.14, "H265": 0.23, "Ga150": 0.87, "O259": -0.74}}, "end": {"iao_charges": {"H264": 0.05, "H265": 0.07, "Ga150": 0.91, "O259": -0.73}}}, "ends_in_HSE06": {"start": [{"atom": "H264", "bonds_angstrom": {"Ga150": 1.574}}, {"atom": "H265", "bonds_angstrom": {"O259": 0.975}}, {"atom": "Ga150", "bonds_angstrom": {"H264": 1.574, "N134": 1.961, "N132": 1.966, "N135": 1.974}, "bond_angles_degrees": [107.1, 108.4, 108.4, 109.1, 110.7, 113.0]}, {"atom": "O259", "bonds_angstrom": {"H265": 0.975, "Hf187": 2.086, "Hf201": 2.301, "Hf245": 2.331}, "bond_angles_degrees": [93.3, 99.7, 105.7, 106.6, 120.8, 127.9]}], "end": [{"atom": "H264", "bonds_angstrom": {"H265": 0.76}}, {"atom": "H265", "bonds_angstrom": {"H264": 0.76}}, {"atom": "Ga150", "bonds_angstrom": {"N134": 1.881, "N132": 1.883, "N135": 1.89}, "bond_angles_degrees": [116.0, 117.3, 117.7]}, {"atom": "O259", "bonds_angstrom": {"Hf187": 1.978, "Hf245": 2.106, "Hf201": 2.117}, "bond_angles_degrees": [100.3, 114.1, 134.1]}]}, "near_atoms_in_HSE06_angstrom": {"start": {"H265": [-0.37, -0.31, 0.42], "H264": [0.83, 0.24, -0.72], "O259": [-0.91, -0.08, 1.2], "Ga150": [0.85, 0.19, -2.29], "O162": [-2.39, 0.93, -0.4], "O161": [-1.61, -2.04, -0.61], "Hf201": [-1.1, 2.21, 1.17], "O175": [0.59, 1.77, 2.29], "Hf187": [-0.07, -0.11, 3.11], "O164": [1.25, -2.72, -0.51], "Hf245": [-2.97, -0.94, 0.53], "O159": [-0.16, 3.11, -0.46], "N132": [-0.92, -0.28, -3.0], "O180": [1.71, -1.05, 2.63], "O232": [-0.56, -2.7, 1.96], "Ga146": [-1.36, -2.07, -2.47], "N135": [1.35, 1.97, -2.98], "N134": [2.16, -1.08, -3.0], "O210": [-1.73, 1.2, 3.27], "Ga144": [-0.03, 3.18, -2.41], "Ga149": [1.68, -2.84, -2.3], "O151": [3.35, 2.58, -0.48], "O246": [-3.68, -0.57, 2.45], "Ga139": [3.93, -0.51, -2.49], "Ga117": [-0.9, -0.29, -4.97], "Ga120": [1.33, 1.97, -4.96], "Ga119": [2.18, -1.08, -4.96], "N105": [0.87, 0.2, -5.61]}, "top, those over 0.1 Å from the start": {"H265": [0.0, 0.0, 0.0], "H264": [0.61, 0.12, -0.63], "O259": [-0.88, 0.01, 1.15], "Ga150": [0.82, 0.17, -2.45], "Hf187": [-0.11, -0.15, 3.02], "Hf245": [-2.86, -0.91, 0.54]}, "end, those over 0.1 Å from the start": {"H265": [0.92, -0.12, -0.48], "H264": [1.2, 0.58, -0.5], "O259": [-1.16, 0.04, 1.36], "Ga150": [0.88, 0.19, -2.68], "Hf201": [-1.15, 2.14, 1.08], "Hf187": [-0.16, -0.1, 3.06], "O164": [1.28, -2.59, -0.53], "Hf245": [-2.87, -0.92, 0.58], "O210": [-1.77, 1.23, 3.5]}}, "run_times": ["r²SCAN relaxation in our DFT code (263 atoms): 176 s on 16 vCPUs (AMD EPYC).", "r²SCAN single point with a search for lower states in our DFT code, 4 runs (263 to 264 atoms): 182 to 648 s each on 32 vCPUs (AMD EPYC, Intel Xeon).", "sketches of the reaction's routes from a model of springs: 3 s on 2 vCPUs (Intel Xeon).", "searches for saddles and their ends with a learned potential, and not DFT (264 atoms): 24 s on one shared H100.", "r²SCAN single point in our DFT code, 4 runs (264 atoms): 78 to 117 s each on 16 vCPUs (AMD EPYC, Intel Xeon).", "r²SCAN relaxation of a reaction's end in our DFT code, 3 runs (262 to 264 atoms): 185 to 438 s each on 16 vCPUs (AMD EPYC, AMD EPYC 9755, Intel Xeon).", "r²SCAN elastic band in our DFT code (264 atoms): 2,018 s on 32 vCPUs (Intel Xeon).", "r²SCAN single point with a search for lower states in our DFT code (262 atoms): 17 s on one H100.", "HSE06 relaxation in our DFT code (263 atoms): 33 s on one H200.", "HSE06 single point with a search for lower states in our DFT code, 3 runs (262 to 264 atoms): 1,140 to 1,923 s each on 32 vCPUs (AMD EPYC).", "HSE06 relaxation of a reaction's end in our DFT code, 2 runs (264 atoms): 359 to 579 s each on 32 vCPUs (AMD EPYC, AMD EPYC 9755).", "HSE06 elastic band in our DFT code (264 atoms): 3,263 s on 60 vCPUs (AMD EPYC).", "HSE06 single point with a search for lower states in our DFT code, 2 runs (264 atoms): 59 s each on one H100.", "HSE06 relaxation of a reaction's end in our DFT code (262 atoms): 27 s on one H100.", "HISS single point with a search for lower states in our DFT code (264 atoms): 77 s on one H100.", "HISS single point with a search for lower states in our DFT code, 4 runs (262 to 264 atoms): 1,233 to 1,953 s each on 32 vCPUs (AMD EPYC).", "r²SCAN displacements of hydrogen in our DFT code, 3 runs (264 atoms): 674 to 949 s each on 16 vCPUs (AMD EPYC, AMD EPYC 9755, Intel Xeon)."]}